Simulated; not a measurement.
{"formula": "LiBH4·H2O", "space_group": "P2_1/c", "property": "effective masses", "method": {"name": "r²SCAN+rVV10 without spin–orbit coupling or phonons, as the bare bands' conductivity masses, averaged over each edge's carriers at 300 K", "program": "The DFT code and BoltzTraP2 26.3.1", "known_error": "We have no test on bands as narrow as its holes', whose masses depend strongly on the functional, and whose real carriers often hop as small polarons, while in our tests the electrons' masses of 12 semiconductors were 8% off HSE06's."}, "notes": ["The layers lie in the bc plane.", "A carrier's mass is the harmonic mean over directions.", "The distance to the next band is the least at one k-point, among the states within 0.1 eV of the edge.", "Coordinates of k are in the reciprocal axes of the conventional cell.", "The remaining notes are on the crystal's structure and ground state.", "The gap in r²SCAN+rVV10 is typically 20 to 30% too narrow, by our tests."], "structure": {"cell": {"a": 5.96, "b": 6.056, "c": 9.744, "beta": 115.17}, "sites": [["Li", "4e", 0.0025, 0.0701, 0.3623], ["H", "4e", 0.0072, 0.0991, 0.8111], ["H", "4e", 0.2062, 0.2043, 0.1053], ["H", "4e", 0.2689, 0.5805, 0.6267], ["H", "4e", 0.2954, 0.7137, 0.2926], ["H", "4e", 0.3152, 0.0365, 0.3298], ["H", "4e", 0.3774, 0.0979, 0.6239], ["B", "4e", 0.2185, 0.6071, 0.7345], ["O", "4e", 0.2028, 0.139, 0.5804]], "relaxed_in": "r²SCAN+rVV10", "starting_structure": "a calculated one from the Materials Cloud three-dimensional crystals database, as copied in the data set Massive Atomic Diversity"}, "values": {"electron_mass_mₑ": 0.66, "electron_masses_by_direction_mₑ": {"at 11° from c": 0.61, "at 11° from the normal to the bc plane": 0.67, "along b": 0.71}, "electron_mass_within_layers_mₑ": 0.66, "electron_density_of_states_mass_mₑ": 0.65, "effective_density_of_conduction_states_at_300_K_per_cm3": 1.3e+19, "conduction_bottom_at": "Γ", "distance_to_the_next_conduction_band_eV": 0.47, "hole_mass_mₑ": 9.0, "hole_masses_by_direction_mₑ": {"at 7° from the normal to the bc plane": 5.8, "along b": 9.1, "at 7° from c": 20}, "hole_mass_within_layers_mₑ": 12, "hole_density_of_states_mass_mₑ": 17, "effective_density_of_valence_states_at_300_K_per_cm3": 1.7e+21, "valence_top_at": "near k = (0.43, 0.29, 0.09)", "distance_to_the_next_valence_band_eV": 0.0}, "ground_state": {"method": "r²SCAN+rVV10", "program": "dft", "energy_above_hull_meV_per_atom": 86, "magnetic_order": "none"}, "run_times": {"this_property": ["r²SCAN+rVV10 single point with band energies, 7 runs (36 atoms, 36 k-points): from 5 s (bands at 7 k-points) to 15 s (bands at 320 k-points) on 16 vCPUs (AMD EPYC), summing to 65 s.", "BoltzTraP2, band interpolation and Boltzmann transport (36 atoms, 9 bands, 581 irreducible k-points): 21 s on 4 vCPUs (AMD EPYC).", "Together these used 19 vCPU-minutes."]}}